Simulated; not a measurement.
{"film": "amorphous Ga–Zn oxide (Ga:Zn = 5:1)", "defect": "one added H", "method": "Plane-wave PAW DFT in VASP 6.6.1, with the potentials In_d, Ga_d_GW, Zn, O and H, at 450 eV, in a periodic amorphous cell of about 72 metal atoms, made self-consistent at the one k-point (¼, ¼, ¼). Each run begins with a rough one in PBEsol, which in a charged cell gives a BRMIX warning, as it starts from neutral atoms. Every run is a single point at a structure that r²SCAN relaxed in our DFT code, in a cell that a learned potential had quenched. A defect's structure is a minimum from a search about one site. It needn't be the lowest there, nor its charge the stable one. The cell has one defect for about 100 O, and a uniform background cancels any charge. Its O are matched to the perfect film's by the least movement, which also names any vacant site, and a distance from the defect is from the nearest of that site and its H. r²SCAN and LAK are meta-GGAs, and HSE06 is a screened hybrid. A quadrupole coupling, as NMR sees it, is C_Q = eQV_zz/h, where V_zz is the largest principal value in size of the electric field gradient at the nucleus, with the atoms at rest and no spin. η is that tensor's asymmetry, from 0 to 1, and near 1 the sign of C_Q means little. Q is 2.85783 for ²H, −25.58 for ¹⁷O, 772 for ¹¹⁵In, 107 for ⁷¹Ga and 122 for ⁶⁷Zn, in mb (Pyykkö, Mol. Phys. 116, 1328, 2018), the last good to 8%. The cores are frozen, so their polarisation is left out. The atoms described are any H, any hydroxyl's O, the nearest metal to any H on metal and, where electrons are trapped, the nearby metal or pair of metals whose spheres gain most s electrons in r²SCAN. Beside an H, those must also match the metals that hold the electrons in our DFT code. If that leaves no O or no metal, the most changed one is added, which is that within 4 Å whose 1s level the defect moves most, up or down. In, Ga and Zn count as bonded to O within 2.65, 2.35 and 2.5 Å, and to H within 2.45, 2.2 and 2.25, and H to O within 1.3.", "film's_making": "The film is modelled by 8 cubic, periodic and stoichiometric cells of 174 atoms, with no surface and no hydrogen of their own. A learned potential cooled each from a melt, at 10 K/ps from 1,900 to 700 K, at no pressure. r²SCAN relaxed the cells to zero pressure, though a cube keeps a shear stress of about 1 GPa, and aged them: it put a vacancy (neutral, and +2) or a proton at each O, or a hydride beside each metal atom, relaxed, undid that and relaxed again, and kept any form that was over 0.04 eV lower with no O–O or metal–metal bond. A wider search can still find lower ones. A sputtered or ALD film isn't made so, and its structure may differ.", "known_errors": "Against PySCF's r²SCAN with all electrons in 11 small molecules, the gradients at In, Ga and Zn were on average 10 to 12% too small with the usual potentials, and 2 to 4% with semicore ones, which free the next s and p shells. With either they were about 4% too small at O, and 3% too large at H. In four cells of amorphous InGaZnO₄, semicore potentials raised In's by 10%, Ga's by 9% and Zn's by 4%. No value here is corrected for that. In five defects' cells with the usual potentials, a cutoff of 600 eV or four k-points moved an element's in r²SCAN by under 1% on average. No larger cell was tried, and no second code has repeated a film.", "lab_check": "Against seven measured couplings of Zn, Ga and O in crystalline oxides and hydroxides, r²SCAN's median miss was 20%, which misses our bar of 15%, LAK's 20% and HSE06's 18%. r²SCAN's were 20 to 26% too small at three Ga, 43% at the one Zn, and up to 17% too large at three O. With semicore potentials, which we tried afterwards, its median miss was 18%. We found none at In or H, or in a film.", "series": "Quadrupole couplings: added H atoms in amorphous Ga–Zn oxide (Ga:Zn = 5:1)", "cell": {"name": "cell 2, site 161", "atoms_with_no_defect": "Ga60 Zn12 O102", "side_Å": 12.89, "film's_density_g/cm³": 5.2}, "charge": "+1", "hydrogen_is": "a hydroxyl", "atoms_within_4_Å_of_the_defect_or_described_below,_by_their_numbers_in_this_cell,_xyz_in_Å": "H 174: 0.00 0.00 0.00; O 153: -0.28 -0.16 0.91; O 161: 0.50 -1.80 -0.98; Ga 55: 0.45 -2.14 0.92; Zn 66: -1.90 0.95 1.19; Ga 33: 1.32 0.59 2.19; O 94: 2.12 1.56 0.80; O 114: 1.73 -1.25 1.98; O 91: 1.49 1.01 -2.33; O 142: -2.94 0.13 -0.43; Ga 30: 2.78 0.97 -0.84; O 163: -1.15 2.26 -1.79; Ga 16: -0.92 -2.07 -2.21; O 79: -0.27 1.80 2.62; Ga 37: -2.47 0.93 -2.02; O 166: 3.10 -0.85 -1.05; O 73: -1.81 -0.57 -2.96; Ga 54: 2.07 -2.10 -1.94; O 165: -1.14 -2.98 1.57; O 129: -2.06 -2.75 -0.93; Ga 3: 0.44 2.51 -2.67; O 105: -2.60 2.64 0.54; Ga 49: -3.40 -1.60 -0.23; O 160: 0.02 3.88 0.51", "nuclei": [{"nucleus": "²H of atom 174", "is": "a hydroxyl's H", "neighbours_(and_how_many_O_each_metal_has)": "nearest O at 0.969 and 2.11 Å; its O has Zn at 1.98 Å (5 O), Ga at 2.11 Å (5 O), Ga at 2.18 Å (5 O)", "C_Q_MHz": {"r²SCAN": 0.287, "LAK": 0.287, "HSE06": 0.289}, "η": {"r²SCAN": 0.04, "LAK": 0.04, "HSE06": 0.04}}, {"nucleus": "¹⁷O of atom 153", "is": "a hydroxyl's O", "neighbours_(and_how_many_O_each_metal_has)": "Zn at 1.98 Å (5 O), Ga at 2.11 Å (5 O), Ga at 2.18 Å (5 O); H at 0.969 Å", "from_the_defect_Å": 0.97, "in_the_perfect_film": "Ga at 1.89 Å (5 O), Ga at 1.90 Å (5 O), Zn at 1.90 Å (5 O)", "moved_from_there_Å": 0.46, "in_the_perfect_film_in_r²SCAN": {"C_Q_MHz": 4.69, "η": 0.14}, "C_Q_MHz": {"r²SCAN": -6.07, "LAK": -6.43, "HSE06": -6.06}, "η": {"r²SCAN": 0.48, "LAK": 0.41, "HSE06": 0.49}}, {"nucleus": "⁷¹Ga of atom 33", "is": "the most changed metal within 4 Å", "neighbours": "O at 1.87, 1.89, 1.92, 2.05 and 2.18 Å; nearest metal Zn at 3.08 Å", "from_the_defect_Å": 2.62, "in_the_perfect_film": "O at 1.89, 1.90, 1.91, 1.96 and 2.16 Å; nearest metal Ga at 2.90 Å", "moved_from_there_Å": 0.14, "in_the_perfect_film_in_r²SCAN": {"C_Q_MHz": -11.6, "η": 0.6}, "C_Q_MHz": {"r²SCAN": 16.1, "LAK": 16.3, "HSE06": 16.7}, "η": {"r²SCAN": 0.02, "LAK": 0.01, "HSE06": 0.01}}], "other_atoms_within_4_Å": {"columns": "the atom (and its neighbours), its distance from the defect in Å, C_Q in MHz in the perfect film in r²SCAN, the same here in r²SCAN, LAK and HSE06, and η here in r²SCAN", "rows": ["O 161 (Ga3) 2.11 5.65 5.27 4.98 5.43 0.41", "Ga 55 (5 O) 2.37 -14.2 -10.3 -10.2 -10.7 0.17", "Zn 66 (5 O) 2.43 -23.9 15.3 15.6 15.8 0.60", "O 94 (Ga2Zn) 2.76 5.43 5.34 5.01 5.51 0.94", "O 114 (Ga3) 2.91 5.27 5.85 5.46 6.09 0.20", "O 91 (Ga3) 2.94 5.74 5.57 5.20 5.77 0.28", "O 142 (Ga2Zn) 2.98 -5.03 -5.01 -4.75 -5.19 0.94", "Ga 30 (4 O) 3.06 22.3 22.2 22.5 22.7 0.08", "O 163 (Ga3) 3.10 5.78 5.76 5.31 6.02 0.16", "Ga 16 (4 O) 3.17 19.6 -23.2 -23.1 -24.0 0.86", "O 79 (Ga3Zn) 3.19 3.56 3.73 3.65 3.79 0.20", "Ga 37 (4 O) 3.32 -16.7 -17.6 -17.6 -18.2 0.10", "O 166 (Ga3) 3.38 5.94 5.68 5.27 5.92 0.58", "O 73 (Ga3) 3.51 5.14 5.24 4.95 5.38 0.38", "Ga 54 (4 O) 3.53 19.0 16.1 16.2 16.4 0.33", "O 165 (Ga3) 3.55 5.86 6.00 5.76 6.09 0.42", "O 129 (Ga3Zn) 3.56 3.66 3.81 3.68 3.88 0.42", "Ga 3 (4 O) 3.69 11.9 12.0 11.8 12.4 0.73", "O 105 (Ga2Zn) 3.75 5.46 5.38 5.05 5.54 0.56", "Ga 49 (4 O) 3.76 23.6 22.4 22.4 23.4 0.79", "O 160 (Ga3) 3.91 6.12 5.96 5.53 6.18 0.35"]}, "run_times": ["r²SCAN ground state, with core levels and field gradients, in VASP, 2 runs (174 to 175 atoms): 493 to 872 s each on 16 vCPUs (AMD EPYC, Intel Xeon).", "LAK ground state, with core levels and field gradients, in VASP (175 atoms): 761 s on 16 vCPUs (AMD EPYC).", "HSE06 ground state, with core levels and field gradients, in VASP (175 atoms): 2,920 s on 16 vCPUs (Intel Xeon)."]}